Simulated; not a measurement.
{"formula": "ZrGe2O6", "space_group": "P-31m", "property": "electronic permittivity and Born charges", "method": {"name": "HSE06 perturbation theory, with the ions held, on the structure from r²SCAN", "program": "dft", "known_error": "In our tests of HSE06 on 19 crystals without moments, the electronic permittivity was typically 2% from the measured one, and at worst 35% too low."}, "notes": ["The indices and the reflectance, at normal incidence, hold well below the gap and above the vibrations, and the polarisability is by Clausius and Mossotti's relation. A single permittivity is a mean over directions, and the single index and the reflectance follow from the mean electronic permittivity. The principal indices are listed lowest first, and the birefringence is their spread.", "Tensors have x along a and y in the plane of a and b, and a Born tensor is that of the atom at its site's listed position, with a row for each direction of the field.", "The structure's stability wasn't tested in HSE06.", "The remaining notes are on the crystal's structure and ground state.", "The gap in r²SCAN is typically 20 to 30% too narrow, by our tests."], "values": {"electronic_permittivity": 4.05, "refractive_index": 2.01, "principal_refractive_indices": [2.007, 2.015, 2.015], "birefringence": 0.008, "reflectance_below_the_gap": 0.113, "electronic_polarisability_Å3_per_formula_unit": 11.3, "electronic_permittivity_tensor": [[4.06, 0, 0], [0, 4.06, 0], [0, 0, 4.03]], "born_charges_e": [{"site": "Zr", "mean": 5.76, "tensor": [[5.48, 0, 0], [0, 5.48, 0], [0, 0, 6.3]]}, {"site": "Ge", "mean": 4.27, "tensor": [[4.44, 0, 0], [0, 4.44, 0], [0, 0, 3.91]]}, {"site": "O", "mean": -2.38, "tensor": [[-2.62, 0, -1.05], [0, -2.17, 0], [-1.14, 0, -2.36]]}]}, "structure": {"cell": {"a": 4.871, "c": 4.579}, "sites": [["Zr", "1a", 0, 0, 0], ["Ge", "2d", "1/3", "2/3", 0.5], ["O", "6k", 0.3528, 0, 0.2736]], "relaxed_in": "r²SCAN", "starting_structure": "a calculated one, made by putting other elements into a structure from the Materials Project or the Crystallography Open Database and relaxing it with the learned potential PET-OMat"}, "ground_state": {"method": "r²SCAN", "program": "dft", "energy_above_hull_meV_per_atom": 35, "magnetic_order": "none"}, "run_times": {"this_property": ["HSE06 single point (9 atoms, 36 k-points): 9 s on 16 vCPUs (AMD EPYC).", "HSE06 DFPT permittivity and Born charges with their ground state (9 atoms, 36 k-points, 4×4×4 k-mesh for the field's response in a reduced basis, 6×6×6 k-mesh for the sum of the electric susceptibility, 3×3×3 k-mesh for the exact exchange in that response): 4.2 min on 16 vCPUs (AMD EPYC).", "Together these used 70 vCPU-minutes."]}}